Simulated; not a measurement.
{"formula": "YCuAuGe2", "space_group": "I-4m2", "property": "optical response and colour of a metal", "method": {"name": "r²SCAN", "program": "dft", "known_error": "In our tests on 21 metals, its reflectance near 633 nm missed the measured one by 4 percentage points in the median, but by 19 to 28 in copper, TiN and AuAl₂, and in an earlier test by 38 in VN."}, "notes": ["The spectrum is that of independent particles, without local fields or spin–orbit coupling. The free electrons' damping isn't calculated, but taken as 0.1 eV. The transitions between bands are smeared by 0.1 eV, and their lifetimes, which would smooth peaks and dips, are left out.", "A reflectance is a flat surface's at normal incidence, and the colour is that of its mirror reflection in daylight. They and ε are means over polarisations. The film is free-standing and has that mean ε, and the sunlight is AM1.5G. The sphere is far smaller than the wavelength, and a value for a range is a mean over photon energy.", "r²SCAN puts the filled d bands of Cu and Au too high, so any transitions from them begin too low, in a true metal by some tenths of an eV.", "The lowest plasmon is taken as the first energy at which ε₁ rises through zero with an ε₂ under 2, or under 5 if that zero is sharp. The strongest peak of energy loss can lie far higher. Over 8 eV ε₁ often grazes zero, so the plasmon can be many eV wide, and another zero could have counted. Its energy hasn't been tested against measurement."], "structure": {"cell": {"a": 4.145, "c": 10.59}, "sites": [["Y", "2a", 0, 0, 0], ["Cu", "2c", 0, 0.5, 0.25], ["Au", "2d", 0, 0.5, 0.75], ["Ge", "4e", 0, 0, 0.3862]], "relaxed_in": "r²SCAN", "starting_structure": "a calculated one from the Alexandria database"}, "values": {"unscreened_plasma_energy_of_free_electrons_eV": 4.55, "least_unscreened_plasma_energy_over_polarisations_eV": 4.13, "polarisation_of_plasmon_and_onset": "across c", "lowest_plasmon_eV": 15.36, "interband_onset_eV": 0.39, "reflectance_percent": {"450 nm": 49, "550 nm": 45, "633 nm": 50, "650 nm": 51}, "permittivity_at_633_nm": {"ε1": -1.2, "ε2": 15}, "interband_ε2": {"0.5 eV": 3.2, "0.75 eV": 42, "1 eV": 46, "1.25 eV": 33, "1.5 eV": 25, "2 eV": 14, "3 eV": 14, "5 eV": 9.8}, "plasmonic_quality_−ε1/ε2_at_633_nm": 0.08, "colour_CIELAB": {"L*": 74, "a*": 3, "b*": -2, "C*": 4}, "sunlight_absorbed_by_an_opaque_piece_percent": 44, "daylight_through_a_10_nm_film_percent": 31, "width_of_hyperbolic_range_eV": 0.08, "absorption_of_a_small_sphere_in_water_um2_per_um3": {"400 to 700 nm": 15, "700 to 1350 nm": 5.5}, "mean_interband_ε2_from_800_to_2500_nm": 33}, "ground_state": {"method": "r²SCAN", "program": "dft", "energy_above_hull_meV_per_atom": 50, "magnetic_order": "none"}, "notes_on_the_results": {"notes": ["The free electrons' plasma energy is 4.55 eV (4.7 across c and 4.1 along c). The plasmon is given for light polarised across c, where the crystal conducts best. That polarisation's ε₁ first rises through zero at 0.72 eV, but with an ε₂ of 25 that is too damped to count as a plasmon. The lowest zero that is sharp, or has little loss, is the plasmon at 15.36 eV.", "Up to 8 eV, the mean ε₂ of the transitions between bands has a local peak of 47 at 0.9 eV. For light polarised across c, the ε₂ of the transitions between bands first reaches 1 at 0.39 eV. A clear window, in which it stays under 1 just above the plasmon, is looked for only where the plasmon lies under 5 eV.", "At 633 nm, by axis, ε is 1.7 + 13i across c and −7.1 + 19i along c. Depending on the polarisation, it reflects 44% across c and 61% along c, a contrast of 17 points.", "The absorption of a small sphere of it in water has no strong, clear peak between 0.5 and 5 eV, but rises to 54 μm² per μm³ by 5 eV. The sphere's plasmon needs ε₁ near −3.5 and a small ε₂.", "From 0.51 eV to 0.59 eV the crystal is hyperbolic: ε₁ is negative for one polarisation and positive for another, and in both larger in size than ε₂. The loss matters least at 0.55 eV, where ε is −31 + 18i across c and 36 + 21i along c. Its lower end is set by the positive ε₁, and just beyond it ε is 14 + 17i along c. Its upper end is set by the negative ε₁, and just beyond it ε is −18 + 18i across c."]}, "run_times": {"this_property": ["r²SCAN single point with independent-particle optics (5 atoms, 800 k-points, 400-point k-mesh for the optics, 72 bands, k·p interpolation between the k-points): 49 s on 4 vCPUs (AMD EPYC)."]}}